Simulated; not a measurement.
{"formula": "K3LiCr2Cl9", "space_group": "P-3m1", "property": "refractive index and optical absorption", "method": {"name": "r²SCAN+U by independent particles, moved to HSE06's gap, without excitons, local fields, phonons or spin–orbit coupling", "program": "dft", "known_error": "We have no test on magnets, and in our tests on 54 other crystals with direct gaps over 1.2 eV, it missed the refractive index measured below the gap by 3% on average."}, "notes": ["In a magnet one shift for all transitions is crude, and those within an ion's own shell, which colour many such crystals, are missing. Its magnetic order, with its orbitals, has less symmetry than the given structure, and so adds to any difference between polarisations. Domains, or warmth, would average that part out.", "HSE06 can hold up moments and open a false gap in a compound that is really a metal, as many with one d electron or a mixed valence are.", "The onsets share the error of HSE06's gap. In our tests on 44 magnetic insulators of 3d metals, HSE06 missed the measured gap, mostly an edge of absorption, by 0.7 eV on average, and was usually too wide.", "The remaining notes are on the crystal's structure and ground state.", "In our tests on five chlorides and bromides, the gap in r²SCAN with a U was up to 1.5 eV too narrow.", "r²SCAN+U can choose the wrong magnetic order, or give one to a crystal that really has none."], "caution": "Some of these results are doubtful; see the notes after them.", "values": {"refractive_index_at_long_wavelengths": 2.6, "electronic_permittivity": 6.75, "refractive_index_at_589_nm": 1.5, "refractive_index_at_589_nm_by_polarisation": {"across c": 1.56, "along c": 1.37}, "birefringence_at_long_wavelengths": 1.449, "birefringence_at_589_nm": 1.145, "abbe_number": null, "onset_of_direct_absorption_at_1_per_μm_eV": 0.57, "onset_above_band_gap_eV": 0.03, "onset_of_direct_absorption_at_10_per_μm_eV": 0.69, "direct_absorption_at_589_nm_per_μm": 1.8, "efficiency_of_an_ideal_solar_cell_0.5_μm_thick_by_direct_absorption_percent": 15.6}, "structure": {"cell": {"a": 6.943, "c": 8.529}, "sites": [["K", "1a", 0, 0, 0], ["K", "2d", "1/3", "2/3", 0.3476], ["Li", "1b", 0, 0, 0.5], ["Cr", "2d", "1/3", "2/3", 0.8304], ["Cl", "3e", 0.5, 0, 0], ["Cl", "6i", 0.1698, 0.8302, 0.6745]], "relaxed_in": "r²SCAN+U (U = 1 eV on Cr)", "starting_structure": "a calculated one from the Alexandria database"}, "ground_state": {"method": "r²SCAN+U", "program": "dft", "energy_above_hull_meV_per_atom": 33, "magnetic_order": "ferromagnetic", "kind_of_order_is_decided_in_this_method": false}, "notes_on_the_results": {"notes": ["Every transition is moved up by 0.24 eV, which makes the least direct gap 0.56 eV, as in HSE06. That is also its band gap, to within 0.02 eV.", "The transition across r²SCAN+U's least direct gap, at L, is weak: its Kane energy 2|p|²/m is 0.57 eV, as a mean over polarisations (0.66 across c and 0.39 along c). No transition at that point up to 3.0 eV higher has a mean Kane energy of 1 eV.", "Some polarisation reaches 1 per μm at 0.56 eV, and at 0.71 eV all of them do, a spread of 0.15 eV. By axis, it is first reached at 0.57 eV across c and 0.58 eV along c.", "Up to 8 eV, the mean ε₂, smoothed by 0.1 eV, has 5 peaks, of which the lowest in energy and the most prominent are 9.7 at 0.8 eV, 2.4 at 1.4 eV, 0.88 at 3.4 eV and 3.3 at 5.8 eV.", "Light of 589 nm lies above the direct gap, so the index there is the real part of a complex one, which we haven't tested and which can change fast with the wavelength. The mean index rises by 0.4117 from 656 to 486 nm, for an Abbe number of 1.2, which doesn't count, since the crystal absorbs at or near those wavelengths.", "Sunlight (AM1.5G) offers 65.1 mA/cm² above the band gap of 0.55 eV, of which a film 500 nm thick on a mirror, with no reflection at its front, absorbs 60.2. With only the radiative loss of a perfect absorber with that gap, a film's efficiency would be 15.6%.", "The order of its spins splits polarisations that the given structure makes alike, so the spread of the onsets is unsure, and the birefringence may owe something to that order.", "Where absorption is strong near so narrow a direct gap, a small error in that gap changes the index greatly, even at long wavelengths. So the index, the permittivity and any birefringence may be far off.", "The remaining notes are on the crystal's structure and ground state.", "The magnetic order is undecided, since the lowest states are too close to rank with confidence.", "In its magnetic order, a distortion strains the crystal by up to 0.7% and shifts atoms by up to 0.06 Å, which is averaged out in the structure that is given."]}, "run_times": {"this_property": ["HSE06 single point with band energies, 2 runs (15 atoms, 18 k-points, bands at 7 k-points, spin-polarised): 34 to 50 s each on 16 vCPUs (Intel Xeon).", "PBEsol+U single point, 2 runs (15 atoms, 9 k-points, spin-polarised): 13 to 14 s each on 4 vCPUs (Intel Xeon).", "PBEsol+U search for the lowest filling of the orbitals (15 atoms, 9 k-points, spin-polarised, light settings): 66 s on 4 vCPUs (Intel Xeon).", "r²SCAN+U single point with independent-particle optics (15 atoms, 120 k-points, 60-point k-mesh for the optics, 140 bands, k·p interpolation between the k-points, spin-polarised): 46 s on 16 vCPUs (Intel Xeon).", "r²SCAN+U single point with independent-particle optics (15 atoms, 120 k-points, 1 k-point for the optics, 29 empty bands, spin-polarised): 85 s on 16 vCPUs (Intel Xeon).", "Together these used 64 vCPU-minutes."]}}